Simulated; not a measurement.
{"material": "amorphous Si₇₅Zr₂₅ oxynitride with 70% N", "family": "silicate glasses and oxynitrides", "design": {"base": "Si", "second": "Zr", "second_percent": 25, "third": null, "third_percent": 0, "fourth": null, "fourth_percent": 0, "nitrogen": 70}, "nominal_atomic_percent": {"N": 41.79, "O": 17.91, "Si": 30.22, "Zr": 10.07}, "method": "One cell of this glass, which learned potentials quenched from the melt and DFT then relaxed. One cell's values scatter about the glass's. Springs kept the hot anions from pairing. So fast a quench leaves more disorder than a real glass has, and the composition may really crystallise or unmix. VASP then calculated the cells in r²SCAN+rVV10 at one k-point, without spin. A cell counts as relaxed if no force is over 0.15 eV/Å. A learned potential proposes how the ions follow a strain or a field, and directions in which it slides are pinned. That can leave one cell's modulus a fifth too high. The moduli are Voigt's averages, an upper bound. Neighbours are counted within 1.32 times the cation's usual distance to its three nearest anions, and their means are over the cations. The mean bond length averages each kind of bond's median. The formation energy is from the elements' crystals and molecules, whose runs had their own cutoff and k-meshes, with no correction. The electrons' responses are plain r²SCAN's. The spectrum is of independent electrons on a finer mesh, with the empty bands raised by HSE06's shift. Tauc's line is fitted where α is 30,000 to 200,000 per cm, and no gap is given where it ends well below the cells' lowest transitions. The index is at 633 nm, from ε∞ in a finite field, with that spectrum's dispersion.", "check_against_measurements": {"summary": "Against measurements on dense films and bulk glasses of oxides and oxynitrides, this method's mean error, and its root-mean-square error in a change, were: density 1% low and 5% (45 cases); Young's modulus 18% low and 21% (29 cases); index 1% high and 3% (34 cases); dielectric constant κ 3% low and 37% (76 cases); Tauc gap 13% low and 23% (31 cases, and 1 with no value). Over amorphous materials of all sorts, they were 1% high and 2% for 50 bond lengths, and 1% high and 13% for 53 coordination numbers. No formation energy or thermal conductivity was compared.", "properties": {"density": {"bar": "met", "least_change_taken_as_resolved": "12%"}, "Young's modulus": {"bar": "missed, with an error in a change of 21% (23% among films), against a bar of 11% and 64% for predicting no change", "least_change_taken_as_resolved": "26%"}, "refractive index": {"bar": "missed, with an error in a change of 4.1% among films, against a bar of 3.5% and 19% for predicting no change", "least_change_taken_as_resolved": "7%"}, "dielectric constant κ": {"bar": "missed, with an error in a change of 37% (45% among films), against a bar of 15% and 90% for predicting no change", "least_change_taken_as_resolved": "57%"}, "Tauc gap": {"bar": "missed, with an error in a change of 23%, against a bar of 9% and 39% for predicting no change", "least_change_taken_as_resolved": "26%"}, "mean bond length": {"bar": "missed, with an error in a change of 2.7% among films, against a bar of 2% and 22% for predicting no change", "least_change_taken_as_resolved": "4%"}, "mean coordination number": {"bar": "missed, with an error in a change of 13% (15% among films), against a bar of 10% and 69% for predicting no change", "least_change_taken_as_resolved": "17%"}}}, "atoms_in_the_cell": {"N": 42, "O": 19, "Si": 31, "Zr": 10}, "density_g_per_cm3": 3.693, "youngs_modulus_gpa": 184.684, "mean_coordination": 4.512, "mean_bond_length_angstrom": 1.876, "formation_energy_ev_per_atom": -1.752, "static_dielectric_constant": 11.92, "refractive_index": 2.124, "tauc_gap_ev": 3.622, "bulk_modulus_gpa": 116.346, "shear_modulus_gpa": 74.744, "electronic_dielectric_constant": 4.323, "hse06_gap_between_levels_at_gamma_ev": 3.5, "failures": [], "structure_from_the_learned_potential": {"cubic_cell_side_angstrom": 10.643, "positions_angstrom": {"N": [[2.611, 0.233, 0.011], [5.968, 1.267, 4.814], [7.993, 4.944, 1.774], [8.106, 7.437, 3.269], [4.922, 6.993, 7.285], [8.579, 2.138, 4.906], [10.299, 5.979, 0.623], [2.068, 5.457, 1.973], [6.455, 7.405, 0.8], [5.403, 4.065, 5.883], [2.554, 0.799, 5.537], [0.502, 10.492, 8.602], [8.986, 1.742, 8.072], [0.898, 2.462, 7.339], [8.004, 1.26, 2.653], [7.025, 7.983, 6.028], [8.458, 9.818, 4.874], [10.31, 5.303, 3.409], [4.976, 4.446, 0.98], [2.18, 0.285, 2.712], [1.027, 8.217, 1.811], [9.075, 8.236, 10.643], [5.887, 8.757, 3.451], [0.945, 8.032, 9.504], [9.049, 3.658, 10.127], [10.484, 10.445, 0.904], [2.779, 2.768, 1.063], [4.651, 0.976, 2.179], [10.604, 0.148, 3.612], [6.921, 3.457, 8.346], [5.054, 9.57, 0.052], [0.18, 3.388, 1.506], [8.089, 5.206, 4.887], [3.982, 7.589, 1.857], [3.944, 10.144, 8.121], [5.412, 6.113, 4.202], [8.151, 0.422, 10.296], [2.684, 3.958, 6.29], [4.491, 2.394, 7.784], [6.315, 3.53, 3.316], [1.11, 2.697, 4.511], [3.628, 4.056, 3.529]], "O": [[2.305, 6.226, 7.936], [7.984, 5.974, 9.757], [7.724, 9.606, 1.69], [6.517, 0.446, 7.982], [10.308, 0.281, 6.238], [9.471, 4.337, 7.519], [0.537, 5.245, 5.893], [10.244, 8.346, 6.896], [4.085, 7.074, 9.875], [4.987, 1.306, 10.107], [1.521, 4.175, 9.732], [8.518, 9.795, 7.76], [4.276, 4.781, 8.484], [6.858, 2.696, 0.713], [4.284, 9.458, 5.689], [2.886, 7.182, 3.914], [6.852, 8.241, 8.962], [1.938, 8.966, 6.908], [0.499, 1.814, 10.236]], "Si": [[3.111, 1.107, 1.473], [0.755, 8.806, 8.05], [9.002, 0.627, 4.051], [8.023, 0.433, 8.596], [5.122, 4.396, 4.214], [2.368, 7.19, 2.279], [6.483, 4.02, 1.699], [8.84, 5.149, 0.237], [0.964, 0.216, 10.181], [4.835, 7.924, 0.4], [1.366, 1.036, 4.084], [8.603, 5.762, 3.345], [3.828, 6.425, 8.407], [3.088, 10.054, 6.672], [8.915, 9.814, 0.5], [0.353, 5.036, 1.867], [4.591, 7.394, 3.486], [0.082, 7.609, 0.189], [4.067, 10.571, 9.723], [0.76, 9.91, 2.292], [7.133, 2.161, 3.886], [4.168, 3.865, 7.046], [10.543, 1.152, 7.62], [7.596, 7.494, 10.13], [1.955, 2.406, 6.043], [8.597, 3.366, 8.534], [9.337, 9.589, 6.371], [3.492, 4.191, 1.829], [7.038, 8.164, 2.173], [1.299, 3.099, 0.242], [7.414, 8.505, 4.526]], "Zr": [[1.792, 4.817, 4.357], [5.728, 8.862, 7.442], [6.236, 0.527, 1.003], [9.185, 2.188, 0.92], [6.213, 2.109, 6.825], [9.577, 3.98, 5.38], [6.44, 6.037, 6.087], [1.081, 4.644, 7.798], [5.332, 3.274, 9.639], [4.543, 0.156, 4.089]]}}, "structure_relaxed_by_dft": {"cubic_cell_side_angstrom": 10.635, "positions_angstrom": {"N": [[2.607, 0.229, 0.018], [5.952, 1.257, 4.813], [8.003, 4.926, 1.77], [8.106, 7.424, 3.263], [4.944, 6.975, 7.301], [8.551, 2.132, 4.901], [10.296, 5.983, 0.617], [2.075, 5.454, 1.968], [6.447, 7.395, 0.799], [5.391, 4.052, 5.875], [2.561, 0.806, 5.529], [0.5, 10.485, 8.594], [8.967, 1.743, 8.061], [0.899, 2.464, 7.342], [8.0, 1.263, 2.639], [7.016, 7.954, 6.025], [8.442, 9.803, 4.874], [10.328, 5.319, 3.402], [4.973, 4.441, 0.976], [2.18, 0.294, 2.716], [1.024, 8.212, 1.816], [9.07, 8.233, 0.009], [5.884, 8.743, 3.454], [0.965, 8.057, 9.513], [9.059, 3.66, 10.109], [10.478, 10.445, 0.91], [2.776, 2.763, 1.068], [4.662, 0.978, 2.181], [10.594, 0.146, 3.614], [6.908, 3.483, 8.329], [5.052, 9.564, 0.043], [0.177, 3.394, 1.504], [8.098, 5.178, 4.878], [3.979, 7.597, 1.87], [3.943, 10.132, 8.106], [5.409, 6.101, 4.211], [8.154, 0.421, 10.287], [2.674, 3.972, 6.291], [4.496, 2.392, 7.784], [6.301, 3.524, 3.307], [1.09, 2.7, 4.522], [3.61, 4.051, 3.529]], "O": [[2.299, 6.245, 7.933], [7.979, 5.975, 9.745], [7.713, 9.597, 1.69], [6.502, 0.445, 7.981], [10.291, 0.281, 6.233], [9.464, 4.333, 7.508], [0.532, 5.252, 5.887], [10.232, 8.324, 6.897], [4.069, 7.061, 9.886], [4.977, 1.305, 10.1], [1.525, 4.178, 9.727], [8.509, 9.784, 7.749], [4.26, 4.777, 8.481], [6.863, 2.701, 0.694], [4.277, 9.427, 5.673], [2.872, 7.159, 3.921], [6.851, 8.255, 8.961], [1.93, 8.964, 6.883], [0.499, 1.808, 10.225]], "Si": [[3.118, 1.105, 1.475], [0.758, 8.802, 8.038], [8.99, 0.619, 4.055], [8.013, 0.427, 8.589], [5.108, 4.386, 4.209], [2.367, 7.186, 2.272], [6.481, 4.018, 1.694], [8.841, 5.149, 0.229], [0.963, 0.203, 10.174], [4.831, 7.923, 0.403], [1.357, 1.045, 4.091], [8.612, 5.75, 3.341], [3.826, 6.421, 8.41], [3.089, 10.047, 6.659], [8.911, 9.81, 0.507], [0.361, 5.041, 1.855], [4.595, 7.382, 3.497], [0.089, 7.61, 0.191], [4.056, 10.557, 9.712], [0.76, 9.91, 2.297], [7.113, 2.154, 3.874], [4.16, 3.862, 7.04], [10.533, 1.155, 7.617], [7.592, 7.495, 10.124], [1.949, 2.419, 6.041], [8.581, 3.37, 8.525], [9.327, 9.57, 6.363], [3.49, 4.191, 1.827], [7.03, 8.149, 2.17], [1.301, 3.093, 0.24], [7.409, 8.483, 4.523]], "Zr": [[1.791, 4.873, 4.35], [5.727, 8.854, 7.432], [6.24, 0.537, 0.988], [9.185, 2.194, 0.911], [6.221, 2.109, 6.813], [9.587, 3.955, 5.382], [6.459, 6.008, 6.11], [1.077, 4.655, 7.798], [5.316, 3.274, 9.632], [4.534, 0.14, 4.073]]}}, "run_times": ["melt and quench on the learned potential PET-MAD-S 1.6 (with VASP's single points, to correct its pressure), 6 runs (97 to 102 atoms): 5,364 to 7,292 s each on 4 vCPUs (AMD EPYC).", "r²SCAN+rVV10 relaxation in VASP, 6 runs (97 to 102 atoms): 173 to 358 s each on 16 vCPUs (AMD EPYC, Intel Xeon).", "r²SCAN response to a field in VASP, 4 runs (97 to 102 atoms): 667 to 1,352 s each on 16 vCPUs (AMD EPYC, Intel Xeon).", "r²SCAN+rVV10 force constants in VASP, 4 runs (97 to 102 atoms): 230 to 711 s each on 16 vCPUs (AMD EPYC).", "r²SCAN+rVV10 elastic constants in VASP, 6 runs (97 to 102 atoms): 410 to 778 s each on 16 vCPUs (AMD EPYC, Intel Xeon).", "HSE06 levels in VASP, 4 runs (97 to 102 atoms): 79 to 149 s each on 16 vCPUs (AMD EPYC, Intel Xeon).", "r²SCAN optical spectrum in VASP, 4 runs (97 to 102 atoms): 312 to 425 s each on 16 vCPUs (AMD EPYC)."]}